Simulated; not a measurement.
{"formula": "SnI3Cl", "space_group": "P2_1", "property": "orbital make-up of the electronic states", "method": {"name": "r²SCAN+rVV10, with Löwdin's projections of the states", "program": "our DFT code", "known_error": "In our tests on 61 crystals, our DFT code and VASP agreed within 0.05 eV on a centre and 1 point on a share nine times in ten, but another choice of orbitals often changes a share by 10 to 60% of itself, and typically moves a centre by 0.1 eV, or by 0.3 for an early metal's d and 0.7 for a metal's p."}, "notes": ["Our DFT code projects the states on free atoms' orbitals, made orthogonal by Löwdin's method, and our own script averages over energy, so counts and shares are approximate.", "A shell's centre is the mean energy of the middle 80% of its filled states, over all its element's atoms, and its marks are the means around their 10% and 90% points. Its count includes its share of the bonds, so a formally empty shell has one too.", "Energies are from the valence-band top, and states are counted down to −17 eV. A shell may have gaps between its marks, so its centre is a mean and needn't be a level. Weight in a distant band can pull a mark far out, and the centre too.", "The shares of the highest filled and the lowest empty state are means over any states that are degenerate with them. Those within 0.3 eV can differ, since a flatter band nearby can outweigh that state.", "The rest of the states lies in shells that aren't named, such as most elements' outer s, or in no orbital, as between the atoms.", "These states are calculated without spin–orbit coupling, which would split I 5p and Sn 5p.", "The remaining notes are on the crystal's structure and ground state.", "With spin–orbit coupling a gap in r²SCAN+rVV10 is usually too narrow, so it needn't be nearer the real one than the gap without."], "caution": "The crystal's structure or ground state is in some doubt; see the notes after the results.", "structure": {"cell": {"a": 7.365, "b": 6.957, "c": 8.493, "beta": 90.2}, "sites": [["Sn", "2a", 0.1655, 0, 0.2509], ["I", "2a", 0.1762, 0.3765, 0.7502], ["I", "2a", 0.3392, 0.8728, 0.507], ["I", "2a", 0.3391, 0.8706, -0.0035], ["Cl", "2a", 0.1806, 0.3357, 0.2498]], "relaxed_in": "r²SCAN+rVV10", "starting_structure": "a calculated one from the Open Quantum Materials Database"}, "values": {"filled_shells": {"Sn 5s": {"electrons_per_atom": 1.2, "centre_eV": -7.91, "lower_mark_eV": -13.4, "upper_mark_eV": -6.4}, "Sn 5p": {"electrons_per_atom": 2.0, "centre_eV": null, "lower_mark_eV": null, "upper_mark_eV": -2.3}, "I 5p": {"electrons_per_atom": 5.2, "centre_eV": -1.35, "lower_mark_eV": -3.5, "upper_mark_eV": -0.3}, "Cl 3p": {"electrons_per_atom": 5.4, "centre_eV": -2.53, "lower_mark_eV": -4.4, "upper_mark_eV": -1.5}}, "shares_within_0.3_eV_of_the_valence_band_top_percent": {"I 5p": 98, "Cl 3p": 1, "the rest": 1}, "shares_within_0.3_eV_of_the_conduction_band_bottom_percent": {"I 5p": 50, "Sn 5s": 35, "Cl 3p": 9, "Sn 5p": 1, "the rest": 5}, "shares_of_the_highest_filled_state_percent": {"I 5p": 99}, "shares_of_the_lowest_empty_state_percent": {"I 5p": 52, "Sn 5s": 33, "Cl 3p": 7, "Sn 5p": 3, "the rest": 6}}, "ground_state": {"method": "r²SCAN+rVV10", "program": "our DFT code", "energy_above_hull_meV_per_atom": 24, "magnetic_order": "none"}, "notes_on_the_results": {"notes": ["Part of Sn 5p lies far down, among the s bands, which pull its lower mark down to −12.7 eV, and can pull its centre too, which comes out at −5.11 eV, so neither is given as a value.", "The remaining notes are on the crystal's structure and ground state.", "The crystal's relaxation moved far from the starting structure.", "The crystal's structure is within 0.1 Å of space group Pmn2_1.", "In our tests on crystals of molecules, so narrow a gap in r²SCAN+rVV10 was typically 25 to 40% narrower than HSE06's, which may itself be too narrow."]}, "run_times": {"this_property": ["Our DFT code, r²SCAN+rVV10 single point with density of states (10 atoms, 48 k-points, 448-point k-mesh for the density of states): 67 s on 16 vCPUs (Intel Xeon)."]}}